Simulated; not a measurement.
{"formula": "NbMn2P12", "space_group": "C2/c", "property": "orbital make-up of the electronic states", "method": {"name": "r²SCAN, with Löwdin's projections of the states", "program": "our DFT code", "known_error": "In our tests on 61 crystals, our DFT code and VASP agreed within 0.05 eV on a centre and 1 point on a share nine times in ten, but another choice of orbitals often changes a share by 10 to 60% of itself, and typically moves a centre by 0.1 eV, or by 0.3 for an early metal's d and 0.7 for a metal's p."}, "notes": ["Our DFT code projects the states on free atoms' orbitals, made orthogonal by Löwdin's method, and our own script averages over energy, so counts and shares are approximate.", "A shell's centre is the mean energy of the middle 80% of its filled states, over all its element's atoms, and its marks are the means around their 10% and 90% points. Its count includes its share of the bonds, so a formally empty shell has one too.", "Energies are from the valence-band top, and states are counted down to −12 eV, or −17 for Nb 4d and P 3p. A shell may have gaps between its marks, so its centre is a mean and needn't be a level. Weight in a distant band can pull a mark far out, and the centre too.", "The shares of the highest filled and the lowest empty state are means over any states that are degenerate with them. Those within 0.3 eV can differ, since a flatter band nearby can outweigh that state.", "The rest of the states lies in shells that aren't named, such as most elements' outer s, or in no orbital, as between the atoms. Most metals' empty p shells aren't projected on, so their neighbours' counts and shares take in part of that weight.", "The remaining notes are on the crystal's structure and ground state.", "r²SCAN can choose the wrong magnetic order, or give one to a crystal that really has none."], "caution": "The crystal's structure or ground state is in some doubt; see the notes after the results.", "structure": {"cell": {"a": 16.126, "b": 5.79, "c": 10.662, "beta": 115.74}, "sites": [["Nb", "4e", 0, 0.1965, 0.25], ["Mn", "8f", 0.1816, 0.3106, 0.0469], ["P", "8f", 0.0333, 0.4484, 0.9297], ["P", "8f", 0.0637, 0.1481, 0.6664], ["P", "8f", 0.1188, 0.0492, 0.5083], ["P", "8f", 0.1572, 0.3276, 0.2434], ["P", "8f", 0.1788, 0.3254, 0.8381], ["P", "8f", 0.2264, 0.3219, 0.5739]], "relaxed_in": "r²SCAN", "starting_structure": "a calculated one from the Materials Project"}, "values": {"filled_shells": {"Nb 4d": {"electrons_per_atom": 4.2, "centre_eV": -2.64, "lower_mark_eV": -7.7, "upper_mark_eV": -0.6}, "Mn 3d": {"electrons_per_atom": 6.2, "centre_eV": -1.68, "lower_mark_eV": -4.6, "upper_mark_eV": -0.3}, "P 3p": {"electrons_per_atom": 3.4, "centre_eV": -4.59, "lower_mark_eV": -10.3, "upper_mark_eV": -1.7}}, "shares_within_0.3_eV_of_the_valence_band_top_percent": {"Mn 3d": 76, "P 3p": 14, "Nb 4d": 5, "the rest": 5}, "shares_within_0.3_eV_of_the_conduction_band_bottom_percent": {"Nb 4d": 49, "P 3p": 24, "Mn 3d": 14, "the rest": 13}, "shares_of_the_highest_filled_state_percent": {"Mn 3d": 82, "P 3p": 11, "Nb 4d": 3, "the rest": 4}, "shares_of_the_lowest_empty_state_percent": {"Nb 4d": 48, "P 3p": 23, "Mn 3d": 15, "the rest": 13}}, "ground_state": {"method": "r²SCAN", "program": "our DFT code", "energy_above_hull_meV_per_atom": 0, "magnetic_order": "antiferromagnetic"}, "notes_on_the_results": {"notes": ["The remaining notes are on the crystal's structure and ground state.", "Calculated moments can open a gap as narrow as this crystal's in one that is really a metal, as r²SCAN's do in TaSe₂, though a real gap may also be wider."]}, "run_times": {"this_property": ["Our DFT code, r²SCAN single point with density of states (30 atoms, 6×6×6 k-mesh, 11×11×11 k-mesh for the density of states, spin-polarised): 11 min on 16 vCPUs (AMD EPYC)."]}}